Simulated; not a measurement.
{"fragment": "CH3NCHC", "formula": "C3H4N", "face": "CoSi(100)", "about": "Part of a network of reactions for the thermal atomic layer deposition of CoSi on itself. The slab was cut from the crystal at rev-vdW-DF2's lattice (a = 4.419 Å), and is 7.5 Å thick, with its lowest 50% of atoms held and Co and Si outermost. In rev-vdW-DF2 it had the lowest surface energy, by only 1 to 3%, of 29 endings of 6 low-index faces that aren't polar, each in its smallest cell, at chemical potentials midway between those of the film's equilibria with its two neighbouring solids. In rev-vdW-DF2's tests of this slab with Cl, CO and an adatom, a finer k-mesh than the energies' moved an energy of adsorption by up to 0.008 eV (0.5%), a wider cell (where the site was the same) by 0.005 eV (0.3%), and more held layers by 0.01 eV (0.7%), where the percentages are of those energies' mean size. The clean slab has no moment in rev-vdW-DF2, but r²SCAN+rVV10 has a magnetic state that is 20 meV an atom lower, which isn't used.", "method": "Plane-wave PAW DFT. rev-vdW-DF2 made the structures and vibrations, from starts that learned potentials proposed, and r²SCAN+rVV10, optB88-vdW and RPBE are single points on those structures. optB88-vdW is close kin to rev-vdW-DF2, so their agreement shows little, and RPBE has no dispersion, so it binds large fragments too weakly. A star marks what is adsorbed. Each fragment is alone in its cell on a clean face, where a film that grows is crowded and rough. Energies are electronic, with no zero-point energy unless they say so. The slab is Co48Si48, with its lowest 48 atoms held, in a cell of 1.17 nm² by 25 Å, with a dipole correction. Its k-mesh is 2×2 shifted for structures and 3×3 for energies, which are extrapolated from a Gaussian smearing of 0.2 eV. Each energy had a search for lower electronic states. rev-vdW-DF2's also tested for a magnet, and the other methods have spin only where it found one. Free molecules and solids were relaxed in rev-vdW-DF2 too, in cells and meshes of their own, and each method has one cutoff for them and the slab. Atoms count as bonded within 1.22 times the sum of their covalent radii plus 0.1 Å, and hollows of different stacking aren't told apart. Wavenumbers are with the slab held still, so by the reduced mass the stretch of a bond to one of its atoms is too low, by up to about half where that atom is much the lighter.", "search": "The learned potential PET-MAD relaxed 112 starts, which were made by docking it at random sites. It then tried 64 changes to the lowest. Another learned potential relaxed 144 more starts. DFT relaxed 2 of the proposed structures.", "known_errors": ["Against 9 binding energies of H, O and small molecules on Ru, Rh and Ir, derived from measurements, the mean absolute error was 0.33 eV (29% of the mean size) in rev-vdW-DF2, 0.49 (43%) in r²SCAN+rVV10, 0.33 (29%) in optB88-vdW and 0.29 (25%) in RPBE. In rev-vdW-DF2, all of them were too strong. RPBE's error is mostly that of NH₃ and two alkanes, which it binds too weakly or not at all. In rev-vdW-DF2, 7 differences between them of over 0.2 eV (0.61 on average) were 25% off, and 100% had the right sign. So rev-vdW-DF2 missed our pass mark (0.2 eV and 25%, with differences under 50% off and 85% right in sign). Trends between faces are barely tested. No measured case had a halogen, a precursor or a large ligand, or was on Mo or a compound.", "A random 75 early fragments were searched again, about three times as hard and from another seed. In rev-vdW-DF2 that found a state over 0.1 eV lower (3% of a mean formation energy) in 6 of them, by at most 0.8 eV. The larger ones among them had had about 50 to 65 starts on PET-MAD, where later ones have 112."], "formation_energy_eV": {"reaction": "3 CH4(g) + NH3(g) → CH3NCHC* + 5.5 H2(g)", "rev-vdW-DF2": 2.92, "r²SCAN+rVV10": 3.25, "optB88-vdW": 2.88, "RPBE": 4.32, "range": "1.44 eV, 43% of their mean size (0.37 eV without RPBE)", "signs": "agree"}, "in_rev-vdW-DF2": {"bonded": "C to 2 Co and 2 Si; N to 1 Co", "bonds_to_the_slab_Å": {"C1–Si(s)": [1.83, 1.93], "C1–Co(s)": [2.18, 2.21], "N4–Co(s)": [1.94]}, "own_bonds_Å": {"C1–C2": 1.45, "C2–H3": 1.1, "C2–N4": 1.31, "N4–C5": 1.46, "C5–H6": 1.1, "C5–H7": 1.1, "C5–H8": 1.1}, "bader_charge_e": -1.59, "bader_charges_e": {"C1": -1.52, "C2": 0.6, "H3": 0.04, "N4": -1.12, "C5": 0.34, "H6": 0.01, "H7": 0.03, "H8": 0.03}, "work_function_eV": {"clean": 4.79, "with_it": 4.17}, "d_band_centre_of_the_bonded_atoms_when_clean_eV": -1.15, "largest_move_of_a_slab_atom_Å": 0.34, "wavenumbers_cm-1": "67 157 183 222 288 341 385 432 548 766 866 1013 1091 1114 1172 1313 1382 1418 1442 1523 2920 2987 2992 3001", "poses_and_their_eV_above_it_on_the_structures_mesh": [["C to 2 Co and 2 Si; N to 1 Co", 0.0], ["C to 2 Co and 2 Si; N to 1 Co", 0.35]], "structure_Å": "C1 0.00 0.00 0.61; C2 -0.26 -0.72 1.84; H3 -0.09 -0.24 2.81; N4 -0.68 -1.95 1.80; C5 -0.87 -2.69 3.04; H6 -0.65 -2.07 3.92; H7 -1.91 -3.06 3.10; H8 -0.21 -3.57 3.04; Co(s) -1.64 -0.18 -0.86; Si(s) 0.48 -1.18 -0.83; Si(s) -0.07 1.76 0.13; Co(s) 2.05 0.41 -0.02; Co(s) -1.05 -2.71 0.05"}, "run_times": ["a search for a fragment's poses with the learned potential PET-MAD (104 atoms): 894 s on 16 vCPUs (AMD EPYC).", "relaxations with a learned potential, and not DFT (104 atoms): 24 s on one shared H100.", "rev-vdW-DF2 relaxation of a slab, 3 runs (96 to 104 atoms): 26 to 135 s each on 16 vCPUs (AMD EPYC, Intel Xeon).", "rev-vdW-DF2 single point on a slab, with a search for lower electronic states, 3 runs (96 to 104 atoms): 18 to 755 s each on 16 vCPUs (AMD EPYC).", "r²SCAN+rVV10 single point on a slab, with a search for lower electronic states, 2 runs (96 to 104 atoms): 173 to 227 s each on 16 vCPUs (AMD EPYC).", "optB88-vdW single point on a slab, with a search for lower electronic states, 2 runs (96 to 104 atoms): 42 to 76 s each on 16 vCPUs (AMD EPYC).", "RPBE single point on a slab, with a search for lower electronic states, 2 runs (96 to 104 atoms): 36 to 83 s each on 16 vCPUs (AMD EPYC).", "rev-vdW-DF2 force constants of an adsorbate by finite differences in the DFT code, 2 runs (104 atoms): 592 to 652 s each on 16 vCPUs (AMD EPYC)."]}